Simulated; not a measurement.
{"material": "amorphous Ta₆₂Ba₁₅Zr₁₃Ge₁₀ oxide", "family": "optical oxide films and glasses", "design": {"base": "Ta", "second": "Ba", "second_percent": 15, "third": "Ge", "third_percent": 10, "fourth": "Zr", "fourth_percent": 13}, "nominal_atomic_percent": {"Ba": 4.75, "Ge": 3.16, "O": 68.35, "Ta": 19.62, "Zr": 4.11}, "method": "The learned potential PET-MAD-S 1.6 cooled 6 melts of about 102 atoms (starting temperature 4000 to 4500 K) at 88 to 98 K/ps, with its pressure corrected to DFT's, to 45% of their starting temperature, and then to 300 K in a few ps. r²SCAN+rVV10 then relaxed each glass's atoms and volume at 0 K. Springs kept the hot anions from pairing. So fast a quench leaves more disorder than a real glass has, and the composition may really crystallise or unmix. VASP then calculated the cells in r²SCAN+rVV10 at one k-point, without spin. A cell counts as relaxed if no force is over 0.15 eV/Å. A learned potential proposes how the ions follow a strain or a field, and directions in which it slides are pinned. That can leave one cell's modulus a fifth too high. The moduli are Voigt's averages, an upper bound. Neighbours are counted within 1.32 times the cation's usual distance to its three nearest anions, and their means are over the cations. The mean bond length averages each kind of bond's median. The formation energy is from the elements' crystals and molecules, whose runs had their own cutoff and k-meshes, with no correction. The electrons' responses are plain r²SCAN's. The spectrum is of independent electrons on a finer mesh, with the empty bands raised by HSE06's shift. Tauc's line is fitted where α is 30,000 to 200,000 per cm, and no gap is given where it ends well below the cells' lowest transitions. The index is at 633 nm, from ε∞ in a finite field, with that spectrum's dispersion.", "check_against_measurements": {"summary": "Against measurements on dense films and bulk glasses of oxides and oxynitrides, this method's mean error, and its root-mean-square error in a change, were: density 1% low and 5% (45 cases); Young's modulus 18% low and 21% (29 cases); index 1% high and 3% (34 cases); dielectric constant κ 3% low and 37% (76 cases); Tauc gap 13% low and 23% (31 cases, and 1 with no value). Over amorphous materials of all sorts, they were 1% high and 2% for 50 bond lengths, and 1% high and 13% for 53 coordination numbers. No formation energy or thermal conductivity was compared.", "properties": {"density": {"bar": "met", "least_change_taken_as_resolved": "12%"}, "Young's modulus": {"bar": "missed, with an error in a change of 21% (23% among films), against a bar of 11% and 64% for predicting no change", "least_change_taken_as_resolved": "26%"}, "refractive index": {"bar": "missed, with an error in a change of 4.1% among films, against a bar of 3.5% and 19% for predicting no change", "least_change_taken_as_resolved": "7%"}, "dielectric constant κ": {"bar": "missed, with an error in a change of 37% (45% among films), against a bar of 15% and 90% for predicting no change", "least_change_taken_as_resolved": "57%"}, "Tauc gap": {"bar": "missed, with an error in a change of 23%, against a bar of 9% and 39% for predicting no change", "least_change_taken_as_resolved": "26%"}, "mean bond length": {"bar": "missed, with an error in a change of 2.7% among films, against a bar of 2% and 22% for predicting no change", "least_change_taken_as_resolved": "4%"}, "mean coordination number": {"bar": "missed, with an error in a change of 13% (15% among films), against a bar of 10% and 69% for predicting no change", "least_change_taken_as_resolved": "17%"}}}, "density_g_per_cm3": {"mean": 6.899, "standard_error": 0.082, "cells": 6}, "youngs_modulus_gpa": {"mean": 85.842, "standard_error": 5.9, "cells": 6}, "refractive_index": {"mean": 2.022, "standard_error": 0.023, "cells": 4}, "static_dielectric_constant": {"mean": 17.502, "standard_error": 1.106, "cells": 4}, "tauc_gap_ev": {"mean": 4.792, "standard_error": 0.03, "cells": 4}, "mean_coordination": {"mean": 6.161, "standard_error": 0.054, "cells": 6}, "mean_bond_length_angstrom": {"mean": 2.166, "standard_error": 0.006, "cells": 6}, "formation_energy_ev_per_atom": {"mean": -3.06, "standard_error": 0.01, "cells": 6}, "reuss_lower_bound_on_youngs_modulus_gpa": 78.567, "neighbours": {"Ba": {"O": {"number": 8.862, "median_distance_angstrom": 2.839}}, "Ge": {"O": {"number": 4.105, "median_distance_angstrom": 1.758}}, "O": {"Ba": {"number": 0.616, "median_distance_angstrom": 2.839}, "Ge": {"number": 0.187, "median_distance_angstrom": 1.758}, "Ta": {"number": 1.662, "median_distance_angstrom": 1.972}, "Zr": {"number": 0.386, "median_distance_angstrom": 2.127}}, "Ta": {"O": {"number": 5.775, "median_distance_angstrom": 1.972}}, "Zr": {"O": {"number": 6.44, "median_distance_angstrom": 2.127}}}, "spectrum": {"note": "Near and below the gap it includes the defect states that so fast a quench leaves.", "photon_energy_ev": [3.8, 4.3, 4.8, 5.3, 5.8, 6.3, 6.8, 7.3, 7.8], "epsilon_2": [0.0, 0.0, 0.036, 0.476, 1.777, 3.468, 4.527, 4.984, 4.758]}, "notes_on_the_results": {"remarks": ["HSE06's highest filled and lowest empty levels at Γ, which may be a defect's, lie 4.57, 4.50, 4.90, 4.72 eV apart in the cells. It puts the six levels on each side of the gap 1.07 eV further apart, on average, than r²SCAN does.", "Tauc's line is fitted to the cells' mean r²SCAN spectrum of independent electrons, raised by that much, where α is 30,000 to 200,000 cm⁻¹. α first reaches 10,000 cm⁻¹ at 4.95 eV and 100,000 cm⁻¹ at 5.50 eV.", "The cells' own indices are 1.959, 2.017, 2.045, 2.068, and those cells' mean density is 6.873 g/cm³."]}, "run_times": ["melt and quench on the learned potential PET-MAD-S 1.6 (with VASP's single points, to correct its pressure), 6 runs (101 to 104 atoms): 5,931 to 10,053 s each on 4 vCPUs (AMD EPYC).", "r²SCAN+rVV10 relaxation in VASP, 6 runs (101 to 104 atoms): 1,567 to 2,569 s each on 16 vCPUs (AMD EPYC, Intel Xeon).", "r²SCAN response to a field in VASP, 4 runs (101 to 102 atoms): 2,487 to 4,375 s each on 16 vCPUs (AMD EPYC).", "r²SCAN response to a field in VASP (again, by damped steps, as the Born charges had missed their sum rule) (101 atoms): 4,901 s on 16 vCPUs (AMD EPYC).", "r²SCAN+rVV10 force constants in VASP, 4 runs (101 to 102 atoms): 955 to 1,382 s each on 16 vCPUs (AMD EPYC, Intel Xeon).", "r²SCAN+rVV10 elastic constants in VASP, 6 runs (101 to 104 atoms): 1,592 to 2,926 s each on 16 vCPUs (AMD EPYC).", "HSE06 levels in VASP, 4 runs (101 to 102 atoms): 338 to 376 s each on 16 vCPUs (AMD EPYC).", "r²SCAN optical spectrum in VASP, 4 runs (101 to 102 atoms): 974 to 1,413 s each on 16 vCPUs (AMD EPYC)."]}